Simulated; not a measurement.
{"formula": "UV2O6", "space_group": "P-31m", "property": "electric field gradients and quadrupole couplings", "method": {"name": "r²SCAN+U (U = 1 eV on uranium and 1 eV on V)", "program": "dft", "known_error": "In our tests on 74 crystals, none a known magnet or with a U, 83 quadrupole couplings lay typically 10% from the measured ones, but small ones can be far off, and in four salts with nearly degenerate d orbitals Fe's Mössbauer splittings were mostly 1.6 to 3 times too large."}, "notes": ["The gradients are for atoms at rest. Vzz is the tensor's principal value of largest size. A coupling is the size of eQVzz/h, for the isotope's tabulated quadrupole moment Q (Stone, IAEA, INDC(NDS)-0833, 2021).", "Spin–orbit coupling is left out, which can move the gradients at and beside U. In our tests it moved some heavy elements' by next to nothing, and Bi's in Bi₂Se₃ by over half.", "The gradients are those of the magnetic state, whose order, uneven filling of the orbitals or slight distortion can give a site a gradient or an asymmetry that the structure's symmetry forbids. Where it makes a site's atoms differ, the largest is given. An NQR line leaves out the hyperfine field of that order, which would split it.", "The remaining notes are on the crystal's structure and ground state.", "The ground state's moments on uranium are the spins alone, without the orbital moments that spin–orbit coupling brings. The real moments on uranium, and their order, may be quite different, or they may vanish.", "The ground state's two gaps alone don't show whether spin–orbit coupling has inverted the bands.", "In our tests on oxides, the gap in r²SCAN with a U missed measured ones by 0.5 eV on average, and was about as often too wide as too narrow.", "With spin–orbit coupling a gap in r²SCAN+U is usually too narrow, unless the bands are inverted, so it needn't be nearer the real one than the gap without.", "r²SCAN+U can choose the wrong magnetic order, or give one to a crystal that really has none."], "caution": "Some of these results are doubtful; see the notes after them.", "structure": {"cell": {"a": 5.035, "c": 4.686}, "sites": [["U", "1a", 0, 0, 0], ["V", "2d", "1/3", "2/3", 0.5], ["O", "6k", 0.3424, 0, 0.2657]], "relaxed_in": "r²SCAN+U (U = 1 eV on uranium and 1 eV on V)", "starting_structure": "a calculated one from the Materials Project"}, "values": {"sites": {"U": {"Vzz_1e21_V_per_m2": null}, "V": {"Vzz_1e21_V_per_m2": 7.06, "asymmetry": 0.0, "Vzz_axis": "along c", "isotope": "51V", "quadrupole_coupling_size_MHz": 8.88, "highest_NQR_line_MHz": 1.9}, "O": {"Vzz_1e21_V_per_m2": -3.18, "asymmetry": 0.81, "isotope": "17O", "quadrupole_coupling_size_MHz": 1.97, "highest_NQR_line_MHz": 0.537}}}, "ground_state": {"method": "r²SCAN+U", "program": "dft", "energy_above_hull_meV_per_atom": 66, "magnetic_order": "ferromagnetic", "kind_of_order_is_decided_in_this_method": false}, "notes_on_the_results": {"notes": ["In 10²¹ V/m², Vzz comes out as −21.6 (asymmetry 0.00) at U. That isn't given as a value, since the f shell may be partly filled, and this calculation can't be relied on for which of its orbitals are filled.", "By Löwdin's projections, V's d orbitals hold 3.25 electrons, and dxy + dx²−y² − (dxz + dyz)/2 − dz² is +0.45, with z along the axis of Vzz. These counts move charge from anions to cations, so they compare only between sites with like neighbours, and to about 0.03 electron. A positive imbalance makes Vzz more positive, but uneven p orbitals, which aren't counted, often outweigh it.", "Where the asymmetry is near 1, Vzz's sign and axis say little.", "The remaining notes are on the crystal's structure and ground state.", "Another structure of this formula, one from the Materials Project in space group P-1, which starts out like the crystal and relaxes to a lower minimum, lies 58 meV per atom below the crystal.", "The electrons with a U may settle in several states, and this is the lowest that a search found in this cell."]}, "run_times": {"this_property": ["r²SCAN+U single point with electric field gradients (9 atoms, 8×8×8 k-mesh, spin-polarised): 34 s on 4 vCPUs (AMD EPYC).", "r²SCAN+U single point (9 atoms, 8×8×8 k-mesh, spin-polarised): 35 s on 4 vCPUs (AMD EPYC).", "Together these used 4.6 vCPU-minutes."]}}